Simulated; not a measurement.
{"formula": "Cu2(PO4)(OH)", "space_group": "P2_1/c", "property": "lattice thermal conductivity", "of": {"temperature_K": 300}, "method": {"name": "the phonons' Boltzmann equation with three-phonon, four-phonon and isotope scattering but none by spins, and wave-like tunnelling between branches, on forces from r²SCAN", "program": "The DFT code, and phono3py 4.13, with our own scripts for the force constants, the four-phonon rates and the isotopes' scattering", "known_error": "In our test of r²SCAN near 300 K on 7 crystals with such strongly damped phonons, it was typically a factor of 1.4 from the measured value, and mostly too low. None of those was a metal or a magnet, or held hydrogen. Our first tests had four-phonon rates from the quartic constants alone. With this record's method, on r²SCAN's or r²SCAN+rVV10's forces from the DFT code, 68 crystals' conductivities near 300 K lay a median of 12% above their measured values, and missed them by a factor of 1.3 on average. Most of those have no molecular ion."}, "notes": ["The conductivity is a mean over directions, for the perfect lattice as it is at 0 K, whether or not that survives to this temperature.", "The force constants were fitted to the forces in 36 randomly displaced supercells, with Born charges found by perturbation theory with PBEsol+U, on the crystal as relaxed in that, with a U of 7 eV on Cu.", "The forces are those of the antiferromagnetic state that was calculated, at 0 K. Heat that the spins carry is left out, and so is their scattering of phonons. That scattering would lower the lattice's part, above all where the spins are disordered. In our test at 300 K, MnF₂, MnO and MnTe, and NiO and Fe₂O₃ with a U, came out at 0.7 to 1.4 times their measured conductivities, but Cr₂O₃ at 3.4 times.", "The strongest bonds set the cubic forces' share, which says little of a loosely held atom.", "The carriers' medians are weighted by the heat that each mode carries, and that of the free path needn't be the product of the other two. These medians follow whichever modes still carry the heat, so more scattering can raise them.", "Branches are counted from the lowest at each wavevector.", "The phonons' mesh has 175 wavevectors, and a listed mode's share of the heat is that of all its equivalent wavevectors together. The modes nearest Γ also stand for the longer waves that the mesh misses, so their shares, and those of the lowest frequencies, depend on the mesh.", "Tunnelling between branches is in the conductivity, and is left out of the shares of the heat and of the medians.", "Hydrogen's zero-point motion is large, and its effect on the force constants is left out. In our test, r²SCAN gave LiH 1.5 times its measured conductivity, and NaH 3 times a pressed pellet's.", "An element's sites are numbered in the order in which the structure lists them.", "The heat capacity and the diffusivity too are the vibrations' alone.", "Wavevectors q are in the reciprocal axes of the conventional cell.", "The remaining notes are on the crystal's structure and ground state.", "r²SCAN can choose the wrong magnetic order, or give one to a crystal that really has none."], "caution": "Some of these results are doubtful; see the notes after them.", "values": {"conductivity_W_per_m_K": 1.3, "conductivity_by_axis_W_per_m_K": {"a": 1.3, "b": 0.95, "c": 1.5}, "isotopically_pure_conductivity_W_per_m_K": 1.3, "conductivity_in_100_nm_grains_W_per_m_K": 1.1, "conductivity_by_axis_within_one_100_nm_grain_W_per_m_K": {"a": 1.2, "b": 0.89, "c": 1.4}, "frequency_below_which_heat_is_carried_in_100_nm_grains_cm-1": {"50%": 64, "90%": 316}, "percent_of_heat_by_the_lowest_three_branches_in_100_nm_grains": 48, "lattice_thermal_diffusivity_mm2_per_s": 0.51, "isochoric_heat_capacity_MJ_per_m3_K": 2.44, "heat_carriers": {"median_free_path_nm": 4.6, "median_speed_km_per_s": 2.2, "median_lifetime_ps": 1.8, "percent_of_heat_capacity_that_carries_half_the_heat": 0.98}, "frequency_below_which_heat_is_carried_cm-1": {"50%": 54, "90%": 285}, "percent_of_heat_by_frequency_cm-1": {"0 to 50": 46, "50 to 100": 21, "100 to 150": 10, "150 to 200": 6, "200 to 250": 3, "250 to 300": 4, "300 to 350": 1, "350 to 400": 2, "400 to 450": 1, "450 to 500": 1, "over 500": 4}, "percent_of_heat_by_branch": {"1": 20, "2": 25, "3": 10, "4": 3, "5": 3, "6": 2, "7 to 108": 37}, "modes_that_carry_the_most_heat": [{"branch": 2, "at": "q = (1/7, 0, −1/5)", "equivalent_wavevectors": 2, "frequency_cm-1": 27, "speed_km_per_s": 3.1, "lifetime_ps": 20, "percent_of_heat": 5.5}, {"branch": 2, "at": "q = (1/7, 0, 0)", "equivalent_wavevectors": 2, "frequency_cm-1": 33, "speed_km_per_s": 3.2, "lifetime_ps": 16, "percent_of_heat": 4.7}, {"branch": 1, "at": "q = (0, 0, 1/5)", "equivalent_wavevectors": 2, "frequency_cm-1": 24, "speed_km_per_s": 2.6, "lifetime_ps": 19, "percent_of_heat": 3.5}, {"branch": 2, "at": "q = (1/7, 1/5, −1/5)", "equivalent_wavevectors": 4, "frequency_cm-1": 38, "speed_km_per_s": 2.9, "lifetime_ps": 7.2, "percent_of_heat": 2.8}, {"branch": 1, "at": "q = (1/7, 1/5, −1/5)", "equivalent_wavevectors": 4, "frequency_cm-1": 30, "speed_km_per_s": 2.5, "lifetime_ps": 9.0, "percent_of_heat": 2.6}, {"branch": 2, "at": "q = (0, 1/5, 1/5)", "equivalent_wavevectors": 4, "frequency_cm-1": 33, "speed_km_per_s": 2.8, "lifetime_ps": 6.5, "percent_of_heat": 2.3}, {"branch": 2, "at": "q = (0, 1/5, 0)", "equivalent_wavevectors": 2, "frequency_cm-1": 29, "speed_km_per_s": 3.6, "lifetime_ps": 6.5, "percent_of_heat": 2.2}, {"branch": 3, "at": "q = (0, 1/5, 0)", "equivalent_wavevectors": 2, "frequency_cm-1": 35, "speed_km_per_s": 3.9, "lifetime_ps": 5.4, "percent_of_heat": 2.1}], "heat_capacity_weighted_anharmonic_linewidth_percent_of_frequency": 4.6, "cubic_forces_at_classical_thermal_displacements_percent_of_harmonic": 16, "four_phonon_percent_of_heat_carrying_phonons_scattering": 11, "tunnelling_percent_of_conductivity": 36}, "structure": {"cell": {"a": 5.872, "b": 8.401, "c": 9.928, "beta": 126.01}, "sites": [["Cu", "4e", 0.1197, 0.1247, 0.1382], ["Cu", "4e", 0.2488, 0.5015, 0.9989], ["H", "4e", 0.4091, 0.2097, 0.4225], ["P", "4e", 0.2397, 0.749, 0.2321], ["O", "4e", 0.1023, 0.7262, 0.8225], ["O", "4e", 0.1322, 0.5895, 0.1315], ["O", "4e", 0.1468, 0.6148, 0.6022], ["O", "4e", 0.377, 0.1029, 0.3761], ["O", "4e", 0.4411, 0.2479, 0.1436]], "relaxed_in": "r²SCAN", "starting_structure": "a measured one from the Crystallography Open Database"}, "ground_state": {"method": "r²SCAN", "program": "dft", "energy_above_hull_meV_per_atom": 3, "magnetic_order": "antiferromagnetic"}, "notes_on_the_results": {"notes": ["The isotopes' scattering is by Tamura's formula, with each atom's density of modes from our own sum over 9,259 wavevectors, in place of phono3py's widths.", "The four-phonon rates are our own sum of the golden rule. Beside the quartic constants, their amplitude has the cubic ones in second order, which cancel much of the quartic term where stiff bonds swing.", "Resonances, which the three-phonon rates already count, are subtracted from the four-phonon ones, and a rate that then falls below zero is set to zero.", "The mean conductivity may not be converged, since in the relaxation-time approximation it changes by 14% between a coarser mesh of phonons and this one.", "The value along c is rough, since in the relaxation-time approximation it changes by 21% between a coarser mesh of phonons and this one.", "The conductivity would be 8% higher without four-phonon scattering, and unchanged in the relaxation-time approximation.", "Our own correction for the longest sound waves, which phono3py's mesh samples poorly, gives 11% of the conductivity.", "The grains' walls are taken to scatter every phonon. The conductivity in grains includes 0.45 W/(m K) of tunnelling, which was calculated again with the walls' scattering added to the modes' widths. The values by axis within one grain include tunnelling.", "Tunnelling isn't calculated again for the mean values without four-phonon scattering and with one isotope of each element, but is held at 0.45 W/(m K).", "By the fitted force constants, the lowest optical mode at Γ is 63 cm⁻¹, moving the atoms mostly along a, with 55% of its kinetic energy on Cu (33% on Cu2 and 22% on Cu1) and 37% on O (16% on O5); and the lowest mode of the waves that double the cell, at q = (0, 1/2, 0), is 38 cm⁻¹, moving the atoms mostly along a, with 58% of its kinetic energy on Cu (30% on Cu1 and 28% on Cu2), 31% on O and 11% on P. Under 40 cm⁻¹ the fit can be off by tens of cm⁻¹, and can hide a weak instability. A mode can be low because its atoms are heavy, so these shares needn't show which atom is held most loosely.", "At 300 K its phonons are strongly damped. Heat then also shifts their frequencies, which is left out, and can change the value by a third or more.", "A separate calculation of its harmonic spectrum, by frozen waves, found no imaginary mode at its own wavevectors.", "The remaining notes are on the crystal's structure and ground state.", "The crystal's relaxation began in space group Pnnm with 36 atoms in the primitive cell, and didn't keep that symmetry.", "Without a U, the gap in r²SCAN of a compound with moments on an open d shell can be several times too narrow."]}, "run_times": {"this_property": ["Drawing of randomly displaced supercells: 10 s on 4 vCPUs (Intel Xeon).", "r²SCAN single point, 40 runs (spin-polarised): from 1.7 min (288 atoms, 2 k-points) to 13 min (360 atoms, 2×2×2 k-mesh) on 16 vCPUs, summing to 2.9 h.", "PBEsol+U single point, 3 runs (72 atoms, spin-polarised): from 23 s (18 k-points) to 61 s (60 k-points) on 16 vCPUs (Intel Xeon), summing to 2.4 min.", "PBEsol+U search for the lowest filling of the orbitals (72 atoms, 6 k-points, spin-polarised, light settings): 87 s on 16 vCPUs (Intel Xeon).", "PBEsol+U relaxation (72 atoms, 18 k-points, spin-polarised, 7 steps): 32 s on 16 vCPUs (AMD EPYC).", "PBEsol+U single point with band energies, 2 runs (72 atoms, 60 k-points, spin-polarised): 84 s (bands at 59 k-points) and 90 s (bands at 15 k-points) on 16 vCPUs.", "PBEsol+U DFPT permittivity and Born charges with their ground state (72 atoms, 24 k-points, further k-points of its own for the field's response, spin-polarised): 2.6 min on 16 vCPUs (AMD EPYC).", "phono3py and our own script, phonon Boltzmann transport with three-phonon scattering and randomly sampled four-phonon processes, after a fit of force constants to given forces (36 atoms, 175 three-phonon q-points): 41 min on 16 vCPUs (AMD EPYC).", "Together these used 60 vCPU-hours."]}}